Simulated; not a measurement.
{"formula": "Zr5Si0.75Pt2.25", "space_group": "P6_3/mcm", "property": "random alloy", "of": {"alloy": "Zr5(Si1-xPtx)3", "x": 0.75}, "method": {"name": "r²SCAN on a special quasirandom cell of 64 atoms, at 0 K and without the entropy of mixing", "program": "The DFT code, and icet 4.0 for the arrangement", "known_error": "We have no test on such alloys, and in our tests on eight alloys of two metals, the mixing energy missed the measured or fitted one by 17 meV per atom on average, and by 48 in Cu–Au."}, "notes": ["The distances are means over each shared site's 11 nearest atoms.", "The formation energy is relative to ω-Zr (lower in r²SCAN than its usual form), fcc Pt and diamond Si."], "caution": "Some of these results are doubtful; see the notes after them.", "values": {"mixing_energy_meV_per_atom": 27.9, "interaction_parameter_eV_per_shared_site": 0.397, "formation_energy_eV_per_atom": -0.867, "net_spin_moment_μB_per_atom": 0.0, "density_g_per_cm3": 9.63, "volume_Å3_per_atom": 19.74, "volume_above_vegards_law_percent": -0.1, "mean_nearest_neighbour_distances_Å": {"Zr–Si": 2.86, "Zr–Pt": 2.9, "Si–Si": 3.33, "Si–Pt": 3.39, "Pt–Pt": 3.15}}, "structure": {"cell": {"a": 8.173, "c": 5.46}, "sites": [["Zr", "4d", "1/3", "2/3", 0], ["Zr", "6g", 0.2457, 0, 0.25], [{"Si": 0.25, "Pt": 0.75}, "6g", 0.6073, 0, 0.25]], "relaxed_in": "r²SCAN", "starting_structure": "one between the relaxed Zr5Si3 and Zr5Pt3, both begun in the structure of Zr5Si3, which is a measured one from the Crystallography Open Database"}, "ground_state": {"method": "r²SCAN", "program": "dft", "energy_above_hull_meV_per_atom": 54}, "notes_on_the_results": {"notes": ["Among measured and predicted phases the hull is of Zr2Pt (I4/mcm), Zr2Si (I4/mcm) and ZrPt (Cmcm), and lies 26 meV per atom below the end members in this structure, from which the mixing energy is taken.", "The mixing energy takes the end members on the cell's own k-points, and would be 28.6 meV per atom with them on their usual meshes. In our tests on small cells of metals, the k-points left errors of up to 4 meV per atom in the mixing energy.", "Neither end member was found to have moments, and the cell was started with parallel spins on Pt. Another cell, which was started without spin, gave a mixing energy of 28.0 meV per atom, at x = 0.75. No other start was tried, so a lower state may exist.", "The cell ended with next to no moment.", "The structure is the supercell's average, in Zr5Si3's symmetry, and the atoms lie up to 0.25 Å from its sites. A learned potential took the relaxation's first steps, and DFT finished it."]}, "run_times": {"this_property": ["r²SCAN single point, 9 runs (16 atoms): from 9 s (175 k-points, light settings) to 72 s (175 k-points, spin-polarised, light settings) on 4 vCPUs, summing to 3.3 min.", "r²SCAN single point, 4 runs: from 18 s (16 atoms, 441 k-points) to 32 s (32 atoms, 100 k-points, spin-polarised, light settings) on 16 vCPUs, summing to 1.7 min.", "r²SCAN relaxation (16 atoms, 175 k-points, 4 steps): 18 s on 4 vCPUs (Intel Xeon 6975P-C).", "r²SCAN single point with band energies (16 atoms, 175 k-points, bands at 96 k-points): 31 s on 4 vCPUs (AMD EPYC).", "The learned potential PET-MAD, first guess at the structure, which DFT may not use (16 atoms): 12 s on 4 vCPUs (AMD EPYC).", "r²SCAN single point, 13 runs (16 atoms): from 13 s (200 k-points, light settings) to 68 s (300 k-points) on 4 vCPUs (AMD EPYC), summing to 6.5 min.", "r²SCAN single point, 9 runs: from 14 s (16 atoms, 175 k-points, spin-polarised, light settings) to 2.9 min (64 atoms, 75 k-points) on 16 vCPUs (AMD EPYC), summing to 8.8 min.", "r²SCAN relaxation, 5 runs: from 16 s (16 atoms, 175 k-points, 6 steps) to 19 min (64 atoms, 40 k-points, spin-polarised, 6 steps) on 16 vCPUs (AMD EPYC), summing to 40 min.", "r²SCAN single point with band energies (16 atoms, 200 k-points, bands at 78 k-points): 16 s on 16 vCPUs (AMD EPYC).", "The learned potential PET-OMat, relaxations of the shaken end members, with the choice of their supercell (64 atoms): 24 s on 4 vCPUs (AMD EPYC).", "icet and the learned potential PET-OMat, search for a special quasirandom structure, and its relaxation to start DFT from (64 atoms): 20 s on 4 vCPUs (Intel Xeon).", "Together these used 14 vCPU-hours.", "Its runs, timed or not, include those on its pure end members."]}}